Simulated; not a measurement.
{"formula": "Ge2AsTe6", "space_group": "C2/c", "property": "plasma frequency and Fermi velocity", "method": {"name": "r²SCAN+rVV10", "program": "The DFT code and BoltzTraP2 26.3.1", "known_error": "In our tests on 28 metals, its plasma frequencies missed the measured ones by 13% in the median and were mostly too high, most of all in the magnets Fe and FeSn, at 1.7 and 2.6 times the measured."}, "notes": ["BoltzTraP2 interpolated the bands from 2548 irreducible k-points. The sums over the Fermi surface are at 300 K, without spin–orbit coupling. The plasma frequency is Drude's, unscreened. All electrons are taken to have one mean free path λ, which isn't calculated. Correlations that make electrons heavier are left out."], "values": {"plasma_frequency_eV": 2.58, "rms_fermi_velocity_1e5_m_per_s": 4.09, "resistivity_times_mean_free_path_1e-16_ohm_m2": 33.1, "lowest_plasma_frequency_eV": 2.22, "highest_plasma_frequency_eV": 2.9, "resistivity_times_mean_free_path_along_best_axis_1e-16_ohm_m2": 25.9, "resistivity_times_mean_free_path_along_worst_axis_1e-16_ohm_m2": 43.9}, "structure": {"cell": {"a": 13.965, "b": 11.479, "c": 7.166, "beta": 117.08}, "sites": [["Ge", "8f", 0.2152, 0.0804, 0.4698], ["As", "4e", 0, 0.4194, 0.25], ["Te", "8f", 0.0732, 0.089, 0.0262], ["Te", "8f", 0.1303, 0.2791, 0.5737], ["Te", "8f", 0.1516, 0.3964, 0.081]], "relaxed_in": "r²SCAN+rVV10", "starting_structure": "a calculated one from the Alexandria database"}, "ground_state": {"method": "r²SCAN+rVV10", "program": "dft", "energy_above_hull_meV_per_atom": 96, "magnetic_order": "none"}, "notes_on_the_results": {"notes": ["The plasma frequency is 2.90 eV at 4° from the normal to the bc plane, 2.58 along b and 2.22 at 4° from c, with a root mean square of 2.58. On their own k-mesh, these sums have 0.43 states per eV and atom at the Fermi level.", "The resistivity times λ is 25.9 × 10⁻¹⁶ Ω m² at 4° from the normal to the bc plane, 34.2 along b and 43.9 at 4° from c, with a harmonic mean of 33.1."]}, "run_times": {"this_property": ["r²SCAN+rVV10 single point with band energies, 11 runs (18 atoms, 96 k-points): from 33 s (bands at 54 k-points) to 2.9 min (bands at 954 k-points) on 16 vCPUs (AMD EPYC), summing to 17 min.", "BoltzTraP2, band interpolation and Boltzmann transport, 5 runs (18 atoms, 7 bands): from 2 s (54 irreducible k-points) to 37 s (2,548 irreducible k-points) on 4 vCPUs, summing to 52 s.", "Together these used 4.7 vCPU-hours."]}}